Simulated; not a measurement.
{"formula": "MgZr3Co2", "space_group": "P4/mmm", "property": "electric field gradients and quadrupole couplings", "method": {"name": "r²SCAN", "program": "dft", "known_error": "In our tests on 74 crystals, none a known magnet or with a U, 83 quadrupole couplings lay typically 10% from the measured ones, but small ones can be far off, and in four salts with nearly degenerate d orbitals Fe's Mössbauer splittings were mostly 1.6 to 3 times too large."}, "notes": ["The gradients are for atoms at rest. Vzz is the tensor's principal value of largest size. A coupling is the size of eQVzz/h, for the isotope's tabulated quadrupole moment Q (Stone, IAEA, INDC(NDS)-0833, 2021). A site's number counts its element's sites in the structure's order.", "The gradients are those of the magnetic state, whose order, uneven filling of the orbitals or slight distortion can give a site a gradient or an asymmetry that the structure's symmetry forbids. Where it makes a site's atoms differ, the largest is given. An NQR line leaves out the hyperfine field of that order, which would split it.", "The remaining notes are on the crystal's structure and ground state.", "r²SCAN puts the magnetic metals Cr, Fe and Co too low in energy beside many of their compounds, so one that has been made can seem unstable, most of all where that element is among its competing phases.", "r²SCAN can give a metal moments that are too large, or that the real one lacks, and can choose the wrong order."], "caution": "Some of these results are doubtful; see the notes after them.", "values": {"sites": {"Mg": {"Vzz_1e21_V_per_m2": 0.12, "asymmetry": 0.0, "isotope": "25Mg", "quadrupole_coupling_size_MHz": 0.565, "highest_NQR_line_MHz": 0.169}, "Zr1": {"Vzz_1e21_V_per_m2": -0.72, "asymmetry": 0.0, "isotope": "91Zr", "quadrupole_coupling_size_MHz": 3.05, "highest_NQR_line_MHz": 0.915}, "Zr2": {"Vzz_1e21_V_per_m2": 3.51, "asymmetry": 0.0, "isotope": "91Zr", "quadrupole_coupling_size_MHz": 14.9, "highest_NQR_line_MHz": 4.48}, "Co": {"Vzz_1e21_V_per_m2": -0.26, "asymmetry": 0.0, "Vzz_axis": "along c", "isotope": "59Co", "quadrupole_coupling_size_MHz": 2.66, "highest_NQR_line_MHz": 0.57}}}, "structure": {"cell": {"a": 3.214, "c": 10.74}, "sites": [["Mg", "1a", 0, 0, 0], ["Zr", "1d", 0.5, 0.5, 0.5], ["Zr", "2h", 0.5, 0.5, 0.2021], ["Co", "2g", 0, 0, 0.3496]], "relaxed_in": "r²SCAN", "starting_structure": "a calculated one from the Alexandria database"}, "ground_state": {"method": "r²SCAN", "program": "dft", "energy_above_hull_meV_per_atom": 48, "magnetic_order": "antiferromagnetic"}, "notes_on_the_results": {"notes": ["At Co, a coarser mesh of k-points changes the gradient by 7%.", "By Löwdin's projections, Co's d orbitals hold 7.75 electrons, and dxy + dx²−y² − (dxz + dyz)/2 − dz² is −0.02, with z along the axis of Vzz. These counts move charge from anions to cations, so they compare only between sites with like neighbours, and to about 0.03 electron. A positive imbalance makes Vzz more positive, but uneven p orbitals, which aren't counted, often outweigh it.", "At Mg, Zr1 and Zr2, a coarser mesh of k-points may change the gradient by up to a quarter, or by 0.04 × 10²¹ V/m² where it is small."]}, "run_times": {"this_property": ["r²SCAN single point with electric field gradients, 2 runs (12 atoms, spin-polarised): 26 s (484 k-points) and 40 s (784 k-points) on 16 vCPUs (Intel Xeon).", "r²SCAN single point (12 atoms, 484 k-points, spin-polarised): 36 s on 16 vCPUs (Intel Xeon).", "Together these used 27 vCPU-minutes."]}}